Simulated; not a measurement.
{"material": "amorphous Sb₂₇Sn₈Se₆₅", "nominal_atomic_percent": {"Sb": 27.0, "Se": 65.0, "Sn": 8.0}, "how_its_cells_were_made": "A learned potential (a NEP) cooled 6 melts of about 100 atoms (starting temperature 1200 K) at 0.7 K/ps, under 0.3 GPa, and another, PET-MAD, annealed them. VASP, in r²SCAN+rVV10 without spin, then relaxed each glass's atoms and volume at 0 K. The melts were cooled under a load, which was chosen to bring six trial glasses near their measured densities. So fast a quench leaves more disorder than a real glass has, and the composition may really crystallise or unmix.", "cell": "Number 1 of 6. One cell's values scatter about the glass's.", "atoms_in_the_cell": {"Sb": 26, "Se": 63, "Sn": 8}, "structure": {"method": "A learned potential's quench, last relaxed in r²SCAN+rVV10 by our DFT code.", "cubic_cell_side_angstrom": 14.349, "positions_angstrom": {"Sb": [[10.96, 9.71, 4.04], [8.16, 9.62, 9.05], [1.34, 0.87, 8.93], [5.68, 12.91, 0.58], [12.31, 4.98, 6.88], [3.58, 14.03, 12.03], [2.03, 7.7, 3.4], [9.47, 5.75, 3.36], [4.96, 13.9, 4.51], [0.99, 12.51, 5.05], [8.55, 5.84, 7.41], [7.03, 5.59, 12.06], [9.04, 0.05, 5.02], [6.4, 2.11, 13.37], [10.92, 4.93, 10.31], [9.71, 13.16, 8.17], [6.18, 3.13, 5.87], [5.75, 5.44, 2.0], [2.38, 7.37, 13.84], [9.11, 9.25, 13.54], [2.24, 5.06, 6.26], [0.1, 0.64, 12.45], [1.15, 11.47, 10.46], [7.7, 2.0, 2.2], [10.59, 1.27, 13.23], [7.33, 13.27, 11.26]], "Se": [[9.78, 8.09, 2.14], [9.13, 6.81, 9.76], [9.57, 0.16, 10.34], [0.74, 0.21, 3.0], [8.16, 4.88, 1.15], [6.06, 7.82, 0.73], [2.08, 3.44, 4.15], [8.69, 10.47, 4.97], [10.34, 3.56, 7.84], [6.12, 9.19, 10.64], [6.87, 8.16, 7.08], [0.16, 2.79, 0.8], [13.99, 9.56, 6.73], [13.75, 13.97, 6.57], [11.32, 11.78, 2.36], [3.91, 6.7, 4.9], [12.62, 2.85, 4.2], [13.1, 9.42, 10.84], [5.0, 11.82, 12.69], [4.08, 9.04, 0.99], [11.11, 6.3, 12.79], [11.12, 11.0, 8.78], [12.17, 11.05, 6.61], [11.57, 9.92, 14.23], [1.18, 12.45, 12.89], [4.62, 10.3, 3.78], [8.03, 10.92, 0.85], [6.37, 0.6, 6.56], [8.45, 3.45, 11.86], [4.35, 0.82, 0.45], [10.46, 6.99, 6.09], [3.07, 7.77, 7.98], [5.36, 2.64, 3.42], [5.68, 1.15, 10.98], [10.61, 2.47, 1.17], [3.24, 12.96, 9.62], [9.07, 2.6, 4.37], [1.5, 10.88, 7.22], [5.05, 4.55, 13.55], [3.94, 3.28, 7.21], [9.22, 10.93, 11.53], [2.65, 9.44, 11.33], [12.25, 13.83, 14.25], [12.45, 2.77, 11.94], [7.74, 13.72, 2.95], [0.19, 3.11, 7.58], [12.93, 6.14, 9.1], [7.98, 13.99, 13.74], [5.47, 11.55, 5.64], [7.13, 6.49, 4.22], [2.73, 14.23, 5.98], [7.35, 12.08, 8.29], [0.52, 8.92, 0.35], [1.81, 7.71, 9.99], [13.56, 14.2, 10.09], [5.62, 5.01, 9.92], [0.4, 5.86, 12.41], [12.48, 5.87, 1.6], [11.51, 13.58, 3.91], [2.26, 5.76, 1.65], [3.4, 11.97, 2.65], [1.98, 2.12, 11.16], [14.31, 6.63, 4.63]], "Sn": [[0.4, 1.7, 5.32], [14.29, 4.54, 2.9], [12.98, 4.53, 13.81], [11.92, 11.59, 12.02], [13.14, 8.02, 12.96], [12.72, 1.04, 2.08], [5.37, 7.37, 9.02], [7.42, 9.25, 2.86]]}}, "density": {"method": "The volume that VASP's r²SCAN+rVV10 gave after the learned potential's quench.", "known_error": "It was about 4% under the measured density in 32 chalcogenide glasses and films.", "g_per_cm3": 5.11}, "thermal_conductivity": {"method": "Calculated by the harmonic theory of Allen and Feldman, in r²SCAN+rVV10 without spin, by our plane-wave PAW DFT code. That relaxed the cell's atoms again at its volume, to 0.003 eV/Å, and found its force constants by perturbation theory, at 300 eV and Γ. They were interpolated to 4×4×4 wavevectors. The long-ranged forces of the Born charges are left out in this cell, where the filled and empty levels at that k-point, which may be a defect's, lie within 0.5 eV, and the levels there are smeared by 0.05 eV. A mode's diffusivity sums its couplings to the others by the heat flux, and we gave that sum's delta function a Gaussian's standard deviation of 0.37 meV, which is four spacings of the lower half of the modes. The modes have Bose–Einstein statistics, and the structure is frozen at every temperature. Anharmonicity, the long free paths of sound waves, any electrons' heat and a film's interfaces are left out.", "known_error": "It usually reads low, and it failed its check on changes. For about 35 chalcogenide glasses and films at room temperature, it gave a median of about 0.75 of the measured value, and 0.6 to 1.15 for eight in ten. Most bulk selenides read about 0.7, as did Ge₂Sb₂Te₅, the best-measured film, while one laboratory's films and two Te-rich glasses mostly read high. It followed the changes among bulk Ge–Ga–Se glasses, but among like tellurides it did worse than assuming none. Other temperatures are unchecked, and many such glasses soften or crystallise below 600 K.", "at_300_k_w_per_m_k": 0.178, "along_x_y_and_z_at_300_k_w_per_m_k": [0.179, 0.184, 0.171], "by_temperature_w_per_m_k": {"100 K": 0.159, "150 K": 0.17, "200 K": 0.175, "250 K": 0.177, "300 K": 0.178, "400 K": 0.179, "500 K": 0.18, "600 K": 0.18}}, "run_times": ["r²SCAN+rVV10 relaxation, perturbation theory and Allen–Feldman sums in our DFT code (97 atoms): 789 s on 16 vCPUs (AMD EPYC)."]}